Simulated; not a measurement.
{"formula": "AgMgInF6", "space_group": "P4_2nm", "property": "effective masses", "method": {"name": "r²SCAN without spin–orbit coupling or phonons, as the bare bands' conductivity masses, averaged over each edge's carriers at 300 K", "program": "The DFT code and BoltzTraP2 26.3.1"}, "notes": ["A carrier's mass is the harmonic mean over directions.", "The distance to the next band is the least at one k-point, among the states within 0.1 eV of the edge.", "Spin–orbit coupling on its heavy atoms can change the masses markedly.", "Spin–orbit coupling splits a degenerate valence top, and can make the holes' density-of-states mass lighter.", "Values are capped at 50 mₑ. A heavier mass is only rough, and the interpolation's noise can make it far too light.", "The remaining notes are on the crystal's structure and ground state.", "r²SCAN puts Cu's and Ag's filled d levels too high, so such a compound's gap is typically 1 to 2 eV too narrow, and can close."], "caution": "Some of these results are doubtful; see the notes after them.", "structure": {"cell": {"a": 5.036, "c": 9.84}, "sites": [["Ag", "2a", 0, 0, 0], ["Mg", "2a", 0, 0, 0.3309], ["In", "2a", 0, 0, 0.6697], ["F", "4c", 0.1721, 0.1721, 0.4954], ["F", "4c", 0.2102, 0.2102, 0.1954], ["F", "4c", 0.2222, 0.2222, 0.8083]], "relaxed_in": "r²SCAN", "starting_structure": "a calculated one from the Alexandria database"}, "values": {"electron_mass_mₑ": 0.53, "electron_masses_by_direction_mₑ": {"in the ab plane": 0.53, "along c": 0.52}, "electron_density_of_states_mass_mₑ": 0.52, "effective_density_of_conduction_states_at_300_K_per_cm3": 9.5e+18, "conduction_bottom_at": "Γ", "distance_to_the_next_conduction_band_eV": 1.49, "hole_mass_mₑ": 4.5, "hole_masses_by_direction_mₑ": {"in the ab plane": 3.0, "along c": "over 50"}, "hole_density_of_states_mass_mₑ": 20, "effective_density_of_valence_states_at_300_K_per_cm3": 2.3e+21, "valence_top_at": "R", "distance_to_the_next_valence_band_eV": 0.0}, "ground_state": {"method": "r²SCAN", "program": "dft", "energy_above_hull_meV_per_atom": 39, "magnetic_order": "none"}, "notes_on_the_results": {"notes": ["Holes, whose edge lies at R: 3.01 mₑ in the ab plane and 390 along c, with a harmonic mean of 4.49. Their density-of-states mass, with all bands and valleys, is 20.3 mₑ. Two bands meet at the edge.", "The gap of these bands, 2.11 eV, is well under HSE06's with spin–orbit coupling, 3.55, so their edges may be other states than the real ones, or have other shapes."], "on_the_method": {"known_error": "We have no test on bands as narrow as its holes', whose masses depend strongly on the functional, and whose real carriers often hop as small polarons."}}, "run_times": {"this_property": ["r²SCAN single point with band energies, 3 runs (18 atoms, 75 k-points): from 12 s (bands at 1 k-point) to 20 s (bands at 30 k-points) on 4 vCPUs (AMD EPYC), summing to 50 s.", "r²SCAN single point with band energies, 4 runs (18 atoms, 75 k-points): from 17 s (bands at 170 k-points) to 30 s (bands at 320 k-points) on 16 vCPUs (AMD EPYC), summing to 92 s.", "BoltzTraP2, band interpolation and Boltzmann transport (18 atoms, 5 bands, 418 irreducible k-points): 12 s on 4 vCPUs (AMD EPYC).", "Together these used 29 vCPU-minutes."]}}